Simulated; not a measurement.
{"formula": "ZnFeF5·2H2O", "space_group": "Imma", "property": "band gap and magnetic moments under pressure", "method": {"name": "r²SCAN+U (U = 2.5 eV on Fe), from cells of slightly less and more volume with the shape and atoms relaxed, at 0 K", "program": "dft", "known_error": "In our tests of r²SCAN on nine mostly stiff crystals without moments, the gap's dE/d ln V was on average 1.0 eV from the measured one and its dE/dP 7 meV per GPa, though a soft crystal's error per GPa can be many times that, and those tests say nothing of a magnet's slopes."}, "notes": ["The remaining notes are on the crystal's structure and ground state.", "A measured crystal that otherwise matches it is reported with a distortion to a lower symmetry, which the calculated one lacks.", "In our tests on five chlorides and bromides, the gap in r²SCAN with a U was up to 1.5 eV too narrow. We have tested no fluoride, whose gap may be several eV too narrow.", "r²SCAN+U can choose the wrong magnetic order, or give one to a crystal that really has none."], "values": {"gap_slope_with_pressure_meV_per_GPa": -41.9, "gap_slope_with_log_volume_eV": 2.5, "least_direct_gap_slope_with_log_volume_eV": 2.55, "log_moment_slope_with_log_volume": 0.01, "hydrostatic_bulk_modulus_GPa": 59.7}, "structure": {"cell": {"a": 7.489, "b": 10.811, "c": 6.45}, "sites": [["Zn", "4a", 0, 0, 0], ["Fe", "4c", 0.25, 0.25, 0.25], ["O", "8h", 0, 0.0565, 0.7012], ["H", "16j", 0.1044, 0.0836, 0.6239], ["F", "4e", 0, 0.25, 0.3334], ["F", "16j", 0.2058, 0.1233, 0.0451]], "relaxed_in": "r²SCAN+U (U = 2.5 eV on Fe)", "starting_structure": "a measured one from the Crystallography Open Database"}, "ground_state": {"method": "r²SCAN+U", "program": "dft", "energy_above_hull_meV_per_atom": 0, "band_gap_eV": 3.28, "magnetic_order": "antiferromagnetic"}, "notes_on_the_results": {"notes": ["With 2% less and more volume (steps of 0.02 in ln V), and the shape and atoms relaxed, in the same magnetic order, the pressure changes by +1.26 and −1.13 GPa, which is a bulk modulus of 59.7 GPa. Each 1% of volume changes a by 0.14%, b by 0.28% and c by 0.58%.", "The r²SCAN+U gap changes by −53 meV when squeezed and by +47 meV when stretched, so dE/d ln V is 2.50 eV and dE/dP is −41.9 meV per GPa.", "The least direct gap changes by −54 meV when squeezed and by +48 meV when stretched, so its dE/d ln V is 2.55 eV and its dE/dP is −42.8 meV per GPa.", "The integral of the spin density's size, which is 0.38 μB per atom, changes by −0.02% when squeezed and by +0.02% when stretched, so d ln m/d ln V is 0.01.", "The remaining notes are on the crystal's structure and ground state.", "The crystal's relaxation began in space group Imm2 with 26 atoms in the primitive cell, and ended within 0.03 Å of the higher symmetry of space group Imma."]}, "run_times": {"this_property": ["r²SCAN+U relaxation in a fixed cell, 6 runs (26 atoms, 144 k-points, spin-polarised): from 27 s (1 step) to 1.9 min (5 steps) on 16 vCPUs (AMD EPYC), summing to 7.2 min.", "r²SCAN+U single point with band energies, 3 runs (26 atoms, 144 k-points, bands at 52 k-points, spin-polarised): 43 to 55 s each on 16 vCPUs (AMD EPYC), summing to 2.5 min.", "Together these used 2.6 vCPU-hours."]}}